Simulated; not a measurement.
{"formula": "Hf2ZrNb", "space_group": "P4/mmm", "property": "electric field gradients and quadrupole couplings", "method": {"name": "r²SCAN", "program": "dft", "known_error": "In our tests on 74 crystals, none a known magnet or with a U, 83 quadrupole couplings lay typically 10% from the measured ones, but small ones can be far off, and in four salts with nearly degenerate d orbitals Fe's Mössbauer splittings were mostly 1.6 to 3 times too large."}, "notes": ["The gradients are for atoms at rest. Vzz is the tensor's principal value of largest size. A coupling is the size of eQVzz/h, for the isotope's tabulated quadrupole moment Q (Stone, IAEA, INDC(NDS)-0833, 2021).", "Spin–orbit coupling is left out, which can move the gradients at and beside Hf. In our tests it moved some heavy elements' by next to nothing, and Bi's in Bi₂Se₃ by over half.", "The gradients are those of the magnetic state, whose order, uneven filling of the orbitals or slight distortion can give a site a gradient or an asymmetry that the structure's symmetry forbids. Where it makes a site's atoms differ, the largest is given. An NQR line leaves out the hyperfine field of that order, which would split it."], "caution": "Some of these results are doubtful; see the notes after them.", "structure": {"cell": {"a": 3.472, "c": 7.114}, "sites": [["Hf", "2g", 0, 0, 0.2784], ["Zr", "1c", 0.5, 0.5, 0], ["Nb", "1d", 0.5, 0.5, 0.5]], "relaxed_in": "r²SCAN", "starting_structure": "a calculated one from the Alexandria database"}, "values": {"sites": {"Hf": {"Vzz_1e21_V_per_m2": 3.88, "asymmetry": 0.0, "isotope": "177Hf", "quadrupole_coupling_size_MHz": 316, "highest_NQR_line_MHz": 67.7}, "Zr": {"Vzz_1e21_V_per_m2": -4.38, "asymmetry": 0.0, "isotope": "91Zr", "quadrupole_coupling_size_MHz": 18.6, "highest_NQR_line_MHz": 5.59}, "Nb": {"Vzz_1e21_V_per_m2": 6.86, "asymmetry": 0.0, "Vzz_axis": "along c", "isotope": "93Nb", "quadrupole_coupling_size_MHz": 53.1, "highest_NQR_line_MHz": 8.84}}}, "ground_state": {"method": "r²SCAN", "program": "dft", "energy_above_hull_meV_per_atom": 126, "magnetic_order": "antiferromagnetic", "kind_of_order_is_decided_in_this_method": false}, "notes_on_the_results": {"notes": ["By Löwdin's projections, Nb's d orbitals hold 4.51 electrons, and dxy + dx²−y² − (dxz + dyz)/2 − dz² is +0.10, with z along the axis of Vzz. These counts move charge from anions to cations, so they compare only between sites with like neighbours, and to about 0.03 electron. A positive imbalance makes Vzz more positive, but uneven p orbitals, which aren't counted, often outweigh it.", "At Hf and Zr, a coarser mesh of k-points may change the gradient by up to a quarter, or by 0.04 × 10²¹ V/m² where it is small.", "The remaining notes are on the crystal's structure and ground state.", "The magnetic order is undecided, since the lowest states are too close to rank with confidence. DFT often gives a metal weak moments that the real one lacks, so this one's may not be real."]}, "run_times": {"this_property": ["r²SCAN single point with electric field gradients, 2 runs (8 atoms, spin-polarised): 25 s (1,134 k-points) and 46 s (2,304 k-points) on 16 vCPUs (AMD EPYC).", "r²SCAN single point (8 atoms, 1,200 k-points, spin-polarised): 45 s on 16 vCPUs (AMD EPYC).", "Together these used 31 vCPU-minutes."]}}